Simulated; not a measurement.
{"formula": "TiMoB2", "space_group": "Pmc2_1", "property": "electric field gradients and quadrupole couplings", "method": {"name": "r²SCAN", "program": "dft", "known_error": "In our tests on 74 crystals, 83 quadrupole couplings of various elements lay typically 10% from the measured ones, and within 25% four times in five, though small ones can be far off."}, "notes": ["The gradients are for atoms at rest. Vzz is the tensor's principal value of largest size. A coupling is the size of eQVzz/h, for the isotope's tabulated quadrupole moment Q (Stone, IAEA, INDC(NDS)-0833, 2021). A site's number counts its element's sites in the structure's order."], "caution": "Some of these results are doubtful; see the notes after them.", "structure": {"cell": {"a": 3.083, "b": 4.513, "c": 5.911}, "sites": [["Ti", "2a", 0, 0.1312, 0], ["Mo", "2b", 0.5, 0.3745, 0.3473], ["B", "2a", 0, 0.3487, 0.6401], ["B", "2b", 0.5, 0.1447, 0.7038]], "relaxed_in": "r²SCAN", "starting_structure": "a calculated one from the Alexandria database"}, "values": {"sites": {"Ti": {"Vzz_1e21_V_per_m2": 1.12, "asymmetry": 0.11, "isotope": "49Ti", "quadrupole_coupling_size_MHz": 6.69, "highest_NQR_line_MHz": 1.43}, "Mo": {"Vzz_1e21_V_per_m2": 3.28, "asymmetry": 0.03, "isotope": "95Mo", "quadrupole_coupling_size_MHz": 1.75, "highest_NQR_line_MHz": 0.524}, "B1": {"Vzz_1e21_V_per_m2": 0.28, "asymmetry": 0.64, "Vzz_axis": "along a", "isotope": "11B", "quadrupole_coupling_size_MHz": 0.278, "highest_NQR_line_MHz": 0.148}, "B2": {"Vzz_1e21_V_per_m2": -0.2, "asymmetry": 0.29, "Vzz_axis": "at 83° to its shortest bond (to B)", "isotope": "11B", "quadrupole_coupling_size_MHz": 0.193, "highest_NQR_line_MHz": 0.098}}}, "ground_state": {"method": "r²SCAN", "program": "dft", "energy_above_hull_meV_per_atom": 7, "magnetic_order": "none"}, "notes_on_the_results": {"notes": ["By Löwdin's projections, B1's p orbital along the axis of Vzz holds 0.82 electrons, and the two across it 0.93 each on average; B2's p orbital along the axis of Vzz holds 0.94 electrons, and the two across it 0.88 each on average. These counts move charge from anions to cations, so they compare only between sites with like neighbours, and to about 0.03 electron. In our tests an imbalance of under 0.2 electron followed the gradient poorly.", "At Ti and Mo, a coarser mesh of k-points may change the gradient by up to a quarter, or by 0.04 × 10²¹ V/m² where it is small.", "The remaining notes are on the crystal's structure and ground state.", "The crystal lies 7 meV per atom above another structure of this formula, one from the Materials Project in space group Amm2."]}, "run_times": {"this_property": ["r²SCAN single point with electric field gradients, 2 runs (8 atoms): 12 s (2,240 k-points) and 26 s (4,680 k-points) on 16 vCPUs (AMD EPYC).", "r²SCAN single point (8 atoms, 1,056 k-points): 24 s on 4 vCPUs (AMD EPYC).", "Together these used 12 vCPU-minutes."]}}